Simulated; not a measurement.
{"formula": "HfZr2Pd4Sb4", "space_group": "I-42m", "property": "Mössbauer parameters", "of": {"nucleus": "121Sb"}, "method": {"name": "r²SCAN", "program": "dft", "known_error": "In our tests its isomer shifts missed 16 measured ones by 0.5 mm/s on average, and its quadrupole couplings missed 83 measured ones of various elements, three of them Sb's, by 10% in the median."}, "notes": ["The parameters are for atoms at rest. Velocities are for the γ ray of 37.13 keV. The coupling is eQVzz, for the ground level's tabulated quadrupole moment Q of −543 mb (Stone, IAEA, INDC(NDS)-0833, 2021). A site's number counts its element's sites in the structure's order.", "The isomer shift is against InSb, from the density at the nucleus by a straight line that is fitted to the measured shifts of 16 sites. In our tests that line put InSb itself at +0.47 mm/s, and not at zero. How well it ranks similar crystals hasn't been tested.", "Spin–orbit coupling is left out, which can move the gradients at and beside Hf and Sb. In our tests it moved some heavy elements' by next to nothing, and Bi's in Bi₂Se₃ by over half."], "caution": "The crystal's structure or ground state is in some doubt; see the notes after the results.", "structure": {"cell": {"a": 6.337, "c": 12.507}, "sites": [["Hf", "2a", 0, 0, 0], ["Zr", "4d", 0, 0.5, 0.25], ["Pd", "8i", 0.2389, 0.2389, 0.128], ["Sb", "4c", 0, 0.5, 0], ["Sb", "4e", 0, 0, 0.2605]], "relaxed_in": "r²SCAN", "starting_structure": "a calculated one from the Open Quantum Materials Database"}, "values": {"sites": {"Sb1": {"isomer_shift_mm_per_s": 1.75, "quadrupole_coupling_mm_per_s": 1.94, "Vzz_1e21_V_per_m2": -4.42, "asymmetry": 0.54, "Vzz_axis": "along c"}, "Sb2": {"isomer_shift_mm_per_s": 1.71, "quadrupole_coupling_mm_per_s": 3.9, "Vzz_1e21_V_per_m2": -8.89, "asymmetry": 0.23, "Vzz_axis": "at right angles to c"}}, "mean_isomer_shift_mm_per_s": 1.73}, "ground_state": {"method": "r²SCAN", "program": "dft", "energy_above_hull_meV_per_atom": 0, "magnetic_order": "none"}, "notes_on_the_results": {"notes": ["By Löwdin's projections, Sb1's valence shell holds 1.57 s and 3.77 p electrons, of which the p orbital along the axis of Vzz holds 1.27 electrons, and the two across it 1.25 each on average; Sb2's valence shell holds 1.56 s and 3.72 p electrons, of which the p orbital along the axis of Vzz holds 1.30 electrons, and the two across it 1.21 each on average. These counts move charge from anions to cations, so they compare only between sites with like neighbours, and to about 0.03 electron. In our tests an imbalance of under 0.2 electron followed the gradient poorly. In a few test crystals an s electron was worth about −19 mm/s of shift, and a p electron +1.", "The remaining notes are on the crystal's structure and ground state.", "Without spin–orbit coupling, a narrow gap in r²SCAN of a compound of Sb, Te, Hg or Tl can be too wide as well as too narrow."]}, "run_times": {"this_property": ["r²SCAN single point with electric field gradients (11 atoms, 147 k-points): 15 s on 4 vCPUs (AMD EPYC).", "r²SCAN single point (11 atoms, 147 k-points): 28 s on 4 vCPUs (AMD EPYC).", "Together these used 2.9 vCPU-minutes."]}}